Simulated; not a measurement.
{"formula": "Zr2Co4P3", "space_group": "P-62m", "property": "magnetic moments under pressure", "method": {"name": "r²SCAN, from cells of slightly less and more volume with the shape and atoms relaxed, at 0 K", "program": "dft", "known_error": "In our tests of r²SCAN on three strongly magnetic metals, the net moment's fall with pressure was within 12% of the measured one in two of them, but three times too small in YFe₂, and in 29 crystals whose d ln m/d ln V was 1 or more, another meta-GGA found no magnetic order in half, and typically differed by a factor of two in the rest."}, "notes": ["The remaining notes are on the crystal's structure and ground state.", "r²SCAN can give a metal moments that are too large, or that the real one lacks, and can choose the wrong order."], "caution": "Some of these results are doubtful; see the notes after them.", "structure": {"cell": {"a": 12.015, "c": 3.653}, "sites": [["Zr", "2c", "1/3", "2/3", 0], ["Zr", "3f", 0.4423, 0, 0], ["Zr", "3g", 0.8242, 0, 0.5], ["Co", "1a", 0, 0, 0], ["Co", "3g", 0.2772, 0, 0.5], ["Co", "6j", 0.1805, 0.373, 0], ["Co", "6k", 0.1261, 0.6439, 0.5], ["P", "3f", 0.1759, 0, 0], ["P", "3f", 0.6541, 0, 0], ["P", "6k", 0.1743, 0.4807, 0.5]], "relaxed_in": "r²SCAN", "starting_structure": "a calculated one from the Materials Project"}, "values": {"log_moment_slope_with_log_volume": 6.63, "hydrostatic_bulk_modulus_GPa": 216}, "ground_state": {"method": "r²SCAN", "program": "dft", "energy_above_hull_meV_per_atom": 0, "magnetic_order": "ferromagnetic", "kind_of_order_is_decided_in_this_method": false}, "notes_on_the_results": {"notes": ["With 2% less and more volume (steps of 0.02 in ln V), and the shape and atoms relaxed, in the same magnetic order, the pressure changes by +4.54 and −4.10 GPa, which is a bulk modulus of 216 GPa. Each 1% of volume changes a by 0.32% and c by 0.37%.", "The integral of the spin density's size, which is 0.14 μB per atom, changes by −10.89% when squeezed and by +15.65% when stretched, so d ln m/d ln V is 6.63. The net moment changes by −0.015 and +0.031 μB per formula unit.", "Its elastic constants didn't settle whether the structure is mechanically stable, and these results are for it with its symmetry kept.", "The remaining notes are on the crystal's structure and ground state.", "The magnetic order is undecided, since the lowest states are too close to rank with confidence."]}, "run_times": {"this_property": ["r²SCAN relaxation in a fixed cell, 5 runs (36 atoms, 224 k-points, spin-polarised): from 2.1 min (2 steps) to 3.8 min (5 steps) on 16 vCPUs (AMD EPYC), summing to 17 min."]}}